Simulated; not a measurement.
{"property": "core-level binding energies and their shifts (XPS)", "surface": "α-quartz SiO₂(0001) with 9.7 geminal silanols per nm²", "species": "BH3 (borane), adsorbed whole. Its B is bonded to 1 O of the surface.", "structure_from": "r²SCAN+rVV10 in our DFT code relaxed it, after a search with a learned potential. It's the lowest structure found in which the adsorbate stays whole, and its reactions, which may lead lower, weren't searched for. In that functional it lies at -0.95 eV from the clean slab and the free adsorbate.", "series": ["Core levels after adsorption of compounds of B on α-quartz SiO₂(0001) with 9.7 geminal silanols per nm², changing the ligands", "Core levels after adsorption of the compounds MH3 on α-quartz SiO₂(0001) with 9.7 geminal silanols per nm², changing the central atom M", "Core levels after adsorption of BH3 on hydroxylated SiO₂, changing its form and face"], "slab": "The slab was cut from the bulk crystal, with five planes of Si. Its lowest layers are held at the bulk's places, and their cut bonds are capped with OH. Its top was annealed with the learned potential PET-MAD-S 1.6, and r²SCAN+rVV10 then chose among several forms. Here its cell has 35 Si, 84 O, 31 H and B in all, on 1.44 nm², which makes 0.70 of the added species per nm².", "definition": "A binding energy is the energy that takes one electron out of that atom's core shell, with the other electrons relaxed and the nuclei held, as in the main line of an X-ray photoelectron spectrum (XPS). It counts from the clean face's vacuum level, with the substrate's own lines held where they are on the clean face, as spectra are aligned in practice. A measured spectrum counts from the sample's Fermi level, and so lies several eV lower, so it's the distances between the lines here, the substrate's included, that compare with one. A shift is this line less the other, so that a positive one is a higher binding energy. Its initial-state part is the change in the depth of the shell's Kohn–Sham level without a hole, and its final-state part is the rest, which is negative where the hole is better screened. Satellites, multiplets and vibrations are left out.", "method": "Plane-wave PAW DFT in VASP 6.6.1, in r²SCAN, HSE06 and PBEsol, all on that one structure, with a cutoff of 450 eV, real-space projectors, Gaussian smearing of 0.05 eV, the Γ point, and the Coulomb kernel cut off across the vacuum. The PAW files are Si_GW, O, H and B. Each energy is the difference of two self-consistent total energies, with and without the hole (ΔSCF). The hole is spherical and has no spin, and the rest of the core is frozen. The runs have no spin. The electron leaves the slab. Our own classical correction turns the thin slab, with a hole in every cell, into a thick solid with one hole. It treats the hole as a charge in a layered dielectric (after Komsa and Pasquarello, Phys. Rev. Lett. 110, 095505, 2013), whose permittivity is the slab's own answer to a field in r²SCAN. With a hole the bands' fillings are held, with few or no empty bands, so VASP's warnings of too few bands and of their order are expected. The energy is minimised until a step gains under 3 meV, or for at most 16 steps (twice, if those still gain over 30), in PBEsol from the ground state's orbitals, and then in each other functional from the last one's. That aims at the state which grows out of the ground state, though where the hole pulls an empty level down, electrons can drift into it. Charges are Bader's, from critic2, and count the hole's own. They're only a rough guide to a shift, since a hole makes its atom's basin swell, and the border between two atoms of one element moves easily. So a species' gain of Bader electrons overstates what the hole draws from the slab, most of all where its atom is bonded to the surface. A bond here is a distance within about 0.4 Å of the sum of two covalent radii.", "scale": "The calculation gives only differences, so each functional is made to match one measured line of each element, which no shift depends on: B 1s at 199.98 eV in BCl3 gas (as given by Beach, 1985); O 1s at 539.9 eV in H2O gas (as given by Ozaki et al., 2016); Si 2p3/2 at 107.1 eV in SiH4 gas (our estimate from the 107.3 eV that Ozaki et al., 2016 give for Si 2p, which we take for the doublet's centre).", "known_errors": "Our lab check was on OH, water and small molecules on oxides, half of them on TiO₂. r²SCAN missed 14 measured shifts between two lines of one element in one sample by 0.30 eV on average, or 11% of their mean size (HSE06 by 0.31 eV and PBEsol by 0.29 eV), and by 1.1 at most, and had the right sign in 14 of the 14 of 0.2 eV or more. It missed 4 distances between lines of unlike elements by 0.34 eV on average, or 0.16% (HSE06 by 0.26 eV and PBEsol by 0.53 eV), and by 0.5 at most. That met our own marks. It had no case like this one, with such a species on this sort of substrate, so these values' errors may be larger. On the molecules by which we chose the PAW files, r²SCAN's shifts differed on average from those of all-electron PySCF, whose whole core relaxes, by 0.10 eV for B (3%; 5 molecules; 0.12 eV in the final-state part alone), 0.03 eV for O (2%; 8 molecules; 0.05 eV in the final-state part alone) and 0.18 eV for Si (7%; 6 molecules; 0.11 eV in the final-state part alone). In tests on a few insulators and semiconductors, a line moved by 0.03 eV on average and 0.16 at most with the holes twice as far apart, at the same coverage (21 holes, in PBEsol); by 0.03 eV on average and 0.10 at most with a thicker slab (9 holes, in PBEsol); by 0.01 eV on average and 0.08 at most with a finer k-mesh (15 holes, in PBEsol); by 0.03 eV on average and 0.13 at most with a cutoff of 600 eV and exact projectors (9 holes, in r²SCAN). Between our thin slabs of one compound, the distance of the substrate's own lines from each other varies by up to about 0.4 eV (0.7 in SrTiO₃). No shift of a surface species from a free molecule was checked against measurements, and such a one also has the error of the face's vacuum level. The lines are for this coverage, and include the field of the species in the other cells. In three PBEsol tests outside metals, a quarter of the coverage moved a line by 0.14 to 0.37 eV, or 14 to 27% of the species' change to the vacuum level. A line also depends on its structure: bonds 0.02 Å shorter moved one molecule's Hf 4f by 0.22 eV.", "substrate": {"about": "Its own lines are of a hole on one atom near the clean slab's middle, which is only 5 Å under its outermost atoms, moved by their initial-state shifts to the mean of that element's atoms there.", "binding_energy_eV": {"Si 2p3/2": {"r²SCAN": 108.69, "HSE06": 108.74, "PBEsol": 108.44}, "O 1s": {"r²SCAN": 538.0, "HSE06": 537.98, "PBEsol": 537.98}}, "electronic_permittivity_in_the_slab's_middle_in_r²SCAN": 2.4, "change_of_the_vacuum_level_from_the_clean_face's_in_r²SCAN_eV": 0.38}, "lines": [{"line": "B 1s", "atom": "B1", "which_is": "B in BH3, bonded to 3 H, and to O of the surface", "atoms_like_it_with_itself": 1, "bond_lengths_ang": {"H": [1.2, 1.21, 1.22], "surface O": [1.63]}, "height_over_the_clean_face's_outermost_heavy_atom_ang": 1.3, "binding_energy_eV": {"r²SCAN": 194.67, "HSE06": 194.52, "PBEsol": 194.83}, "shifts": [{"from": "free BH3's B bonded to 3 H", "eV": {"r²SCAN": -3.17, "HSE06": -3.17, "PBEsol": -3.35}, "initial-state_part_in_r²SCAN_eV": -1.07, "final-state_part_in_r²SCAN_eV": -2.1}], "in_r²SCAN": {"bader_charge_without_and_with_the_hole_e": [1.88, 0.23], "species'_gain_of_bader_electrons_with_the_hole": 0.35, "correction_for_the_hole's_images_already_included_eV": 2.5}}, {"line": "O 1s", "atom": "O2", "which_is": "surface O bonded to H and Si, and to B of the species", "atoms_like_it_with_itself": 1, "bond_lengths_ang": {"H": [1.01], "Si": [1.65], "species B": [1.63]}, "hydrogen_bonds": ["donated to O, 1.58 Å from the H"], "height_over_the_clean_face's_outermost_heavy_atom_ang": -0.2, "binding_energy_eV": {"r²SCAN": 539.18, "HSE06": 539.17, "PBEsol": 539.16}, "shifts": [{"from": "the substrate's own line", "eV": {"r²SCAN": 1.18, "HSE06": 1.19, "PBEsol": 1.18}, "initial-state_part_in_r²SCAN_eV": 0.97, "final-state_part_in_r²SCAN_eV": 0.21}], "in_r²SCAN": {"bader_charge_without_and_with_the_hole_e": [-1.55, -0.92], "correction_for_the_hole's_images_already_included_eV": 2.37}}], "agreement_of_the_functionals": {"shifts_whose_sign_they_agree_on": 2, "shifts_whose_sign_they_disagree_on": 0, "their_mean_span": "0.10 eV, or 5% of the shifts' mean size"}, "clean_face's_top_atoms'_binding_energies_in_r²SCAN_eV": ["O bonded to H and Si, 0.3 Å deep: 538.32", "O bonded to 2 Si, 1.5 Å deep: 538.17", "O bonded to 2 Si, 2.3 Å deep: 538.12"], "structure": {"about": "In Å, with z along the outward normal. The atoms with lines are numbered, and the rest of the species and the slab's nearest atoms follow.", "cell_ang": [[12.878, 0.0, 0.0], [-6.439, 11.153, 0.0], [0.0, 0.0, 22.0]], "atoms": ["B1 0.00 0.00 0.00", "O2 -0.76 -0.22 -1.42", "H -0.79 -0.26 0.86", "H 0.34 1.16 -0.03", "H 0.93 -0.79 -0.03", "H -1.07 -1.17 -1.50", "H 2.02 0.18 -0.69", "Si -1.24 1.12 -2.26", "O 2.82 0.48 -1.17", "O -1.22 -2.74 -1.37", "O 0.09 1.89 -2.74", "O -2.07 0.71 -3.58", "O -2.15 2.08 -1.32", "H -2.16 -3.00 -1.34", "H 3.01 2.15 -1.31", "H -3.10 1.86 -1.27", "O -3.56 -1.21 -2.76", "O 1.02 -2.79 -2.74", "Si 3.55 -0.51 -2.24", "Si -3.13 -0.39 -4.08", "O 0.20 -1.27 -4.71", "H -1.73 3.77 -1.34"]}, "run_times": ["the ground state of a slab in VASP, in PBEsol and then r²SCAN and then HSE06, with its answer to a field (151 atoms): 2,372 s on 16 vCPUs (AMD EPYC).", "a core hole of a slab in VASP, in PBEsol and then r²SCAN and then HSE06, 2 runs (151 atoms): 1,354 to 1,598 s each on 16 vCPUs (AMD EPYC)."]}